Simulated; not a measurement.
{"formula": "Ba4Mg3Zn", "space_group": "P4/mmm", "property": "electric field gradients and quadrupole couplings", "method": {"name": "r²SCAN", "program": "dft", "known_error": "In our tests on 74 crystals, 83 quadrupole couplings of various elements lay typically 10% from the measured ones, and within 25% four times in five, though small ones can be far off."}, "caution": "Some of these results are doubtful; see the notes after them.", "values": {"sites": null}, "structure": {"cell": {"a": 4.254, "c": 17.586}, "sites": [["Ba", "2g", 0, 0, 0.1284], ["Ba", "2g", 0, 0, 0.3895], ["Mg", "1c", 0.5, 0.5, 0], ["Mg", "2h", 0.5, 0.5, 0.257], ["Zn", "1d", 0.5, 0.5, 0.5]], "relaxed_in": "r²SCAN", "starting_structure": "a calculated one from the Alexandria database"}, "ground_state": {"method": "r²SCAN", "program": "dft", "energy_above_hull_meV_per_atom": 36, "magnetic_order": "none"}, "notes_on_the_results": {"notes": ["The gradients are for atoms at rest. Vzz is the tensor's principal value of largest size, in 10²¹ V/m², and η its asymmetry. C_Q is the size of eQVzz/h, for ⁶⁷Zn, which has spin 5/2 and Q = +122 mb (Stone, IAEA, INDC(NDS)-0833, 2021). A site's number counts its element's sites in the structure's order. None is given as a value, since a gradient at Zn didn't settle.", "The gradient at Zn didn't settle, since its Vzz of about −0.02 changes by 0.04 on a coarser mesh of k-points.", "Vzz at other sites: Ba1 −2.59, Ba2 +1.29, Mg1 +0.09, Mg2 −0.02.", "At another element's site that isn't called unsure, a coarser mesh of k-points may change the gradient by up to a quarter, or by 0.04 × 10²¹ V/m² where it is small."]}, "run_times": {"this_property": ["r²SCAN single point with electric field gradients (8 atoms, 1,200 k-points): 13 s on 16 vCPUs (AMD EPYC).", "r²SCAN single point with electric field gradients (8 atoms, 676 k-points): 16 s on 4 vCPUs (AMD EPYC).", "Together these used 4.5 vCPU-minutes."]}}